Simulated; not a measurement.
{"material": "I4₁/amd Mo₂N(100) on P6/mmm YSi₂(10-10)", "family": "joints between two conductors", "design": {"substrate": "YSi2 P6/mmm", "film": "Mo2N", "fit": 1}, "method": "One abrupt interface between two stoichiometric slabs in vacuum, at 0 K, with the film strained to the substrate. Indices are on the axes of each space group's standard setting. Each crystal was relaxed beforehand in r²SCAN+rVV10 in VASP. The learned potential PET-MAD ranked its faces and endings, and with D3 chose the arrangement, and but for magnetic metals and some other magnets set the film's thinning and inner displacements and each slab's far face, which DFT holds as they are. r²SCAN+rVV10 in our DFT code (PAW, 480 eV, dipole correction) relaxed up to 6 Å on each side of the interface, and the same atoms of each slab alone, for up to three pairs of endings. The values are those of the pair with the highest work of separation less the cost of its two cuts, which is the potential's less what the bare slabs gain in DFT.", "check_against_measurements": {"summary": "The works were compared with published values for 30 pairs. The 6 pairs of solid elements, whose values rest on estimated surface energies, were 0.27 J/m² off (root mean square), but the 24 of a metal on a carbide, nitride or boride, mostly measured as liquid drops and then raised by 28% (the median by which the solid metals' calculated surface energies exceed their liquids' measured surface tensions), were 1.3 J/m² too high on average, and their differences hardly beat predicting none (1.15 against 1.26 J/m²). The work functions of 41 faces, nearly all of elements, were 0.31 eV off, and 0.11 eV too low on average. Works between other compounds, and the distance, are unchecked. About a fifth of the library was added after this comparison: most of its magnets, ordered alloys and semimetals, every crystal of over 24 atoms, and those with Pr, Nd or a noble gas.", "properties": {"work of separation": {"bar": "missed, with an error in a change of 1.18 J/m², against a bar of 0.45 and 1.44 for predicting no change", "least_change_taken_as_resolved": "1.45 J/m²"}, "contact potential": {"bar": "missed, with an error in a change of 0.41 eV, against a bar of 0.30 and 0.82 for predicting no change", "least_change_taken_as_resolved": "0.45 eV"}}}, "warnings": ["Nothing tests how far the two crystals would react in time, or whether this interface could be grown. Other faces, endings or oxygen contents can give very different values."], "substrate": {"formula": "YSi2", "space_group": "P6/mmm", "lattice_lengths_A": [4.067, 4.067, 3.975], "face": "(10-10)", "cells_in_the_ending": 1, "outer_planes_before_relaxing": "Si, Y at 1.2 Å, Si at 2.3 Å", "on_the_relaxed_bare_face": "each element's outermost atom lies at a depth of 0.0 Å for Si and 1.1 Å for Y", "bare_work_function_eV": 4.56}, "film": {"formula": "Mo2N", "space_group": "I4_1/amd", "lattice_lengths_A": [4.255, 4.255, 7.913], "face": "(100)", "cells_in_the_ending": 1, "outer_planes_before_relaxing": "Mo₄N₂, Mo₄N₂ at 2.1 Å", "on_the_relaxed_bare_face": "each element's outermost atom lies at a depth of 0.0 Å for N and 0.3 Å for Mo", "note": "The lattice lengths are the unstrained crystal's, and the bare levels the strained film's.", "bare_work_function_eV": 4.05}, "fit": "1 cell of Mo₂N(100) on 2 of YSi₂(10-10), with [010] along [1-210], in 32.3 Å² and 60 atoms; the film is strained by +0.5% and −4.4% in the plane and +0.9% along its normal", "values": {"work_of_separation_J_per_m2": 3.39, "shortest_distance_across_A": 1.95, "contact_potential_eV": -0.51}, "standard_errors": {}, "definitions": {"work_of_separation_J_per_m2": "The energy to part the interface into two relaxed slabs, with the film still strained.", "shortest_distance_across_A": "The shortest distance between an atom of the substrate and one of the film.", "contact_potential_eV": "The film's work function less the substrate's, on the bare faces that join."}, "search": ["the learned potential PET-MAD, with D3's dispersion, relaxed 32 placings, and has a work of separation of 3.47 J/m² for this one", "YSi₂ ends, before relaxing and in one cell of its face, in Si, Y at 1.2 Å, Si at 2.3 Å", "Mo₂N ends, before relaxing and in one cell of its face, in Mo₄N₂, Mo₄N₂ at 2.1 Å"], "other_endings": [], "bonding": "shortest distance across 1.95 Å (N–Si, the film's atom first); contacts within 1.17 times their covalent radii and 0.7 Å of both atoms' shortest: N–Si 3.1 per nm² at 1.95 Å, Mo–Si 21.6 per nm² at 2.49–2.61 Å, N–Y 3.1 per nm² at 2.63 Å, Mo–Y 3.1 per nm² at 3.27 Å", "structure": {"cell_A": [[0.0, 4.067, 0.0], [-7.951, 0.0, 0.0], [0.0, 0.0, 38.4]], "symbols": "Si Y Si Si Y Si Si Y Si Si Y Si Si Y Si Si Y Si Si Y Si Si Y Si Mo Mo Mo Mo N N Mo Mo Mo Mo N N Mo Mo Mo Mo N N Mo Mo Mo Mo N N Mo Mo Mo Mo N N Mo Mo Mo Mo N N", "substrate_atoms": 24, "positions_from_the_learned_potential_A": [[-1.99, 4.06, 6.51], [-3.97, 2.03, 7.6], [-1.99, 4.06, 8.79], [-1.99, 2.03, 9.99], [-3.98, 4.07, 11.19], [-1.99, 2.03, 12.31], [-1.99, 4.07, 13.48], [-3.99, 2.04, 14.61], [-1.98, 0.01, 15.8], [-1.98, 2.04, 16.9], [-3.96, 0.02, 18.2], [-2.05, 2.05, 19.22], [-5.96, 4.06, 6.51], [-7.95, 2.03, 7.6], [-5.96, 4.06, 8.79], [-5.96, 2.03, 9.99], [-0.0, 4.07, 11.19], [-5.96, 2.03, 12.31], [-5.96, 4.07, 13.48], [-7.94, 2.04, 14.62], [-5.96, 0.01, 15.85], [-5.98, 2.04, 17.01], [-7.95, 0.02, 18.3], [-5.84, 2.05, 19.34], [-5.72, 2.05, 31.56], [-3.82, 0.02, 31.56], [-7.9, 0.02, 31.46], [-1.64, 2.05, 31.46], [-5.92, 0.02, 31.89], [-3.62, 2.05, 31.89], [-2.01, 0.02, 29.47], [-7.53, 2.05, 29.47], [-3.84, 2.05, 29.58], [-5.71, 0.02, 29.58], [-1.71, 2.05, 29.44], [-7.84, 0.02, 29.45], [-5.91, 2.05, 27.33], [-3.62, 0.02, 27.32], [-7.8, 0.02, 27.32], [-1.74, 2.05, 27.32], [-5.7, 0.02, 27.43], [-3.84, 2.06, 27.43], [-1.95, 0.02, 25.18], [-7.58, 2.05, 25.26], [-3.8, 2.05, 25.22], [-5.72, 0.02, 25.25], [-1.7, 2.05, 25.28], [-7.82, 0.02, 25.16], [-6.02, 2.05, 23.01], [-3.69, 0.02, 23.05], [-7.88, 0.02, 22.97], [-1.84, 2.06, 23.16], [-5.78, 0.02, 23.12], [-3.94, 2.05, 23.09], [-2.11, 0.02, 20.82], [-7.73, 2.05, 21.0], [-3.95, 2.05, 20.94], [-5.86, 0.02, 20.95], [-1.87, 2.05, 21.17], [-0.01, 0.02, 20.82]], "relaxed_positions_A": [[-1.99, 4.06, 6.51], [-3.97, 2.03, 7.6], [-1.99, 4.06, 8.79], [-1.99, 2.03, 9.99], [-3.98, 4.07, 11.19], [-1.99, 2.03, 12.31], [-1.99, 4.07, 13.48], [-3.99, 2.04, 14.57], [-1.96, 0.02, 15.77], [-1.96, 2.06, 16.88], [-3.96, 0.04, 18.14], [-2.03, 2.07, 19.21], [-5.96, 4.06, 6.51], [-7.95, 2.03, 7.6], [-5.96, 4.06, 8.79], [-5.96, 2.03, 9.99], [-0.0, 4.07, 11.19], [-5.96, 2.03, 12.31], [-5.96, 4.07, 13.48], [-7.94, 2.04, 14.6], [-5.96, 0.03, 15.79], [-5.98, 2.06, 16.99], [-7.94, 0.04, 18.26], [-5.8, 2.07, 19.35], [-5.74, 2.07, 31.6], [-3.84, 0.04, 31.6], [-7.93, 0.04, 31.5], [-1.66, 2.07, 31.5], [-5.94, 0.04, 31.93], [-3.65, 2.07, 31.92], [-2.04, 0.04, 29.51], [-7.56, 2.07, 29.51], [-3.86, 2.07, 29.62], [-5.73, 0.04, 29.62], [-1.73, 2.07, 29.48], [-7.87, 0.04, 29.49], [-5.94, 2.07, 27.37], [-3.65, 0.04, 27.36], [-7.83, 0.04, 27.36], [-1.76, 2.07, 27.35], [-5.73, 0.04, 27.47], [-3.86, 2.07, 27.47], [-1.98, 0.04, 25.2], [-7.64, 2.07, 25.24], [-3.85, 2.07, 25.27], [-5.76, 0.04, 25.3], [-1.75, 2.07, 25.29], [-7.85, 0.04, 25.23], [-6.02, 2.07, 23.03], [-3.74, 0.04, 23.07], [-7.91, 0.04, 23.0], [-1.85, 2.07, 23.15], [-5.81, 0.04, 23.14], [-3.96, 2.07, 23.15], [-2.11, 0.04, 20.83], [-7.71, 2.07, 21.0], [-3.93, 2.07, 21.0], [-5.85, 0.04, 20.95], [-1.85, 2.07, 21.15], [-0.0, 0.04, 20.89]], "largest_force_eV_per_A": 0.045}, "run_times": ["structure search with the learned potential PET-MAD and D3 (60 atoms): 137 s on 16 vCPUs (AMD EPYC).", "r²SCAN+rVV10 relaxation of a slab in our DFT code, 3 runs (24 to 60 atoms): 50 to 233 s each on 16 vCPUs (AMD EPYC, Intel Xeon).", "r²SCAN+rVV10 single point of a slab in our DFT code, 3 runs (24 to 60 atoms): 18 to 81 s each on 16 vCPUs (Intel Xeon)."]}